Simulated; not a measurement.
{"formula": "ScPtZn11", "space_group": "C2/m", "property": "optical response and colour of a metal", "method": {"name": "r²SCAN", "program": "dft", "known_error": "In our tests on 21 metals, its reflectance near 633 nm missed the measured one by 4 percentage points in the median, but by 19 to 28 in copper, TiN and AuAl₂, and in an earlier test by 38 in VN."}, "notes": ["The spectrum is that of independent particles, without local fields or spin–orbit coupling. The free electrons' damping isn't calculated, but taken as 0.1 eV. The transitions between bands are smeared by 0.1 eV, and their lifetimes, which would smooth peaks and dips, are left out.", "A reflectance is a flat surface's at normal incidence, and the colour is that of its mirror reflection in daylight. They and ε are means over polarisations. The film is free-standing and has that mean ε, and the sunlight is AM1.5G. The sphere is far smaller than the wavelength, and a value for a range is a mean over photon energy. The dip is the lowest clear local minimum from 390 to 750 nm, and its place is only rough.", "The lowest plasmon is taken as the first energy at which ε₁ rises through zero with an ε₂ under 2, or under 5 if that zero is sharp. The strongest peak of energy loss can lie far higher. Over 8 eV ε₁ often grazes zero, so the plasmon can be many eV wide, and another zero could have counted. Its energy hasn't been tested against measurement."], "values": {"unscreened_plasma_energy_of_free_electrons_eV": 5.17, "least_unscreened_plasma_energy_over_polarisations_eV": 4.86, "polarisation_of_plasmon_and_onset": "in the direction in which the crystal conducts best", "lowest_plasmon_eV": 12.74, "interband_onset_eV": null, "reflectance_percent": {"450 nm": 57, "550 nm": 55, "633 nm": 61, "650 nm": 63}, "permittivity_at_633_nm": {"ε1": -7.1, "ε2": 19}, "dip_in_reflectance": {"wavelength_nm": 500, "reflectance_percent": 53}, "interband_ε2": {"0.5 eV": 108, "0.75 eV": 64, "1 eV": 42, "1.25 eV": 30, "1.5 eV": 25, "2 eV": 18, "3 eV": 21, "5 eV": 5.3}, "plasmonic_quality_−ε1/ε2_at_633_nm": 0.38, "colour_CIELAB": {"L*": 80, "a*": 5, "b*": 0, "C*": 5}, "sunlight_absorbed_by_an_opaque_piece_percent": 33, "daylight_through_a_10_nm_film_percent": 24, "width_of_hyperbolic_range_eV": 0.0, "absorption_of_a_small_sphere_in_water_um2_per_um3": {"400 to 700 nm": 13, "700 to 1350 nm": 4.0}, "mean_interband_ε2_from_800_to_2500_nm": 48}, "structure": {"cell": {"a": 5.073, "b": 12.389, "c": 6.63, "beta": 111.74}, "sites": [["Sc", "2a", 0, 0, 0], ["Pt", "2c", 0, 0, 0.5], ["Zn", "2d", 0, 0.5, 0.5], ["Zn", "4e", 0.25, 0.25, 0], ["Zn", "8j", 0.1011, 0.3928, 0.21], ["Zn", "8j", 0.1663, 0.1753, 0.351]], "relaxed_in": "r²SCAN", "starting_structure": "a calculated one from the Alexandria database"}, "ground_state": {"method": "r²SCAN", "program": "dft", "energy_above_hull_meV_per_atom": 25, "magnetic_order": "none"}, "notes_on_the_results": {"notes": ["The free electrons' plasma energy is 5.17 eV (5.6 at 34° from c, 5.1 at 56° from a and 4.9 along b). The plasmon is given for light polarised in the direction in which the crystal conducts best. With the transitions between bands, the lowest plasmon lies at 12.74 eV, where that polarisation's ε₁ rises through zero and ε₂, with the free electrons' part, is 0.99.", "Up to 8 eV, the mean ε₂ of the transitions between bands has a local peak of 22 at 2.8 eV. For light polarised in the direction in which the crystal conducts best, the ε₂ of the transitions between bands is already over 1 at 0.3 eV, the lowest energy that is looked at, so no onset is given. A clear window, in which it stays under 1 just above the plasmon, is looked for only where the plasmon lies under 5 eV.", "At 633 nm, depending on the polarisation, the reflectance runs from 58 to 64%, a contrast of 6 points.", "The absorption of a small sphere of it in water has no strong, clear peak between 0.5 and 5 eV, but rises to 75 μm² per μm³ by 5 eV. The sphere's plasmon needs ε₁ near −3.5 and a small ε₂.", "From 2.35 eV to 2.76 eV, ε₁ is negative for one polarisation and positive for another. But to count as hyperbolic it has to be larger in size than ε₂ in both, and no such range is 0.05 eV wide. Within that stretch it comes nearest at 2.50 eV, where ε is −2.2 + 17i at 55° from c and 2.5 + 20i along b."]}, "run_times": {"this_property": ["r²SCAN single point with independent-particle optics (13 atoms, 375 k-points, 154 bands, k·p interpolation between the k-points): 55 s on 16 vCPUs (AMD EPYC)."]}}